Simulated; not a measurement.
{"subject": "A step of wet etching: the Si–C bond of Si(OH)₂F–CH₂SiH₃, attacked in water by water, helped by ethylenediamine, with 3 further water molecules", "context": "The cluster is a free molecule that stands for one site of SiC or SiCO, with no lattice to hold it. The etchant is met in amine etchants and strippers. Clusters and etchants are crossed systematically, so this needn't be a workable etch, and one step's rate isn't a film's etch rate.", "cluster_smiles": "O[Si:1](O)(F)[CH2:2][SiH3]", "etchant_smiles": "[OH2:3].NCCN", "numbered_atoms": "1 is the centre, 2 leaves it, and 3 or an atom like it attacks. Protons on N, O, S and halogens are free to move, so the names are of the starting forms.", "total_charge": 0, "method": {"search": "A learned potential (OrbMol-v2), with a correction for the solvent that we fitted to DFT, searched at random for the complexes, intermediates and saddles, with protons passing directly or by way of the other molecules. It kept only paths on which the named etchant breaks the named bond, though a water may bind the centre too, and which leave the cluster's other bonds whole. So an attack by another of the molecules, on another bond or on a capping group may be faster. Most of that search ran on a quicker network that we taught to copy the potential, which then refined the lowest. All structures are closed shells, so no path by way of radicals, or of the solid's own electrons and holes, was searched.", "structures_and_vibrations": "B3LYP-D4 in PySCF, in a C-PCM continuum of water with SMD's radii (but at least 2 Å for metals), then converged the lowest candidates, followed each saddle downhill to both its ends by relaxations in short steps, and gave the vibrations, by differences of its forces. Its basis is def2-SVP on H to F, and def2-TZVP on heavier atoms without the main groups' f functions, with diffuse functions on N, chalcogens and halogens. Every structure, vibration and energy here is from DFT or beyond. ", "energies": "Final energies are single points by PySCF, in the def2-TZVPD basis with density fitting, in SMD's continuum of water at 25 °C, with SMD18's radii for Br and I and at least 2 Å for each metal. Elements past Kr have def2's scalar-relativistic core potentials, and there is no other relativity, no spin–orbit coupling and no counterpoise correction. The second continuum is C-PCM, with 1.2 times the van der Waals radii (1.32 Å for H, and at least 2.4 Å for metals) and no surface tensions. The values in a vacuum are on the same structures. There most ions with two or more negative charges don't bind their last electrons, which only the basis holds in. CCSD(T) is a composite estimate of its basis limit in a vacuum, with ωB97M-V's solvation energy added: Hartree–Fock in quadruple zeta, MP2's correlation extrapolated from triple and quadruple zeta (both by PySCF), and Psi4's DLPNO-CCSD(T) less its local MP2 in triple zeta, with its normal cut-offs, but for a tight one on pairs and looser ones on triples. The bases are jun-cc-pV(n+d)Z for H, B to F and Al to Cl, cc-pwCVnZ for the d block, and aug-cc-pwCVnZ less its highest diffuse shell for the heavier p block, with core potentials from Cu on. The d block's outer cores and the heavier p block's d shells are correlated, and other cores are frozen. On 14 small reactions of ours, the local approximation was 0.014 eV (0.6% of their mean size) from canonical CCSD(T) on average, and at most 0.04 eV (3%), and bound every complex a little too weakly. ωB97M-V was repeated in def2-QZVPPD, as a check of the basis. Psi4 repeated ωB97M-V as a second code, with PCMSolver's IEF-PCM on the same spheres, in the median of five tilings. It began from PySCF's orbitals in a small basis, and took from PySCF SMD's surface tensions and any core potentials' integrals.", "charges_and_bond_orders": "Charges, Wiberg's bond orders (both in intrinsic atomic orbitals) and frontier levels are ωB97M-V's in SMD. Atoms are numbered by their lines in that point's own structure, and angles are in degrees.", "free_energies": "A free energy adds to each method's energy the zero-point and thermal terms of a rigid rotor and harmonic oscillator, with Grimme's free-rotor entropy for soft modes, at 1 mol/L. Each state is the lowest arrangement that was found for it, with no symmetry number or entropy of conformers, so values are for one bond. Changes of conformer and of hydrogen bonds, the moves of protons away from an intermediate's centre or within the reactants' and products' complexes, and a metal's uptake of water are all taken to be fast.", "barriers_and_rates": "The barrier is the largest rise in free energy along the path, from the separate reactants, their complex, or any intermediate that is reached before that rise's top. B3LYP-D4, with estimated thermal terms, judges which minima off the path are so reached. But where such a minimum seemed deep enough to raise the barrier, and its way in lay within about 30 kJ/mol of that top, ωB97M-V at 25 °C settles it for all methods. Every method's barrier is along the path that is lowest by ωB97M-V, which needn't be its own lowest. Rates are Eyring's, with no tunnelling or recrossing. The continuum is that of pure water at 25 °C at every temperature, which is a rough stand-in for a hot or concentrated bath, and its own entropy is counted in the energy. Bringing molecules together costs a gas's entropy here, so a barrier from the separate reactants probably grows too fast with temperature, by roughly 15 kJ/mol in 100 K, and these rates give no reliable activation energy."}, "known_errors": "These calculations missed their check against measurements, in every method. On 31 measured rates of molecules in water, ωB97M-V's barriers are 13 kJ/mol (17%) off on average, which is over a hundredfold in rate. It orders 49 of 53 clearly different pairs of molecules' rates rightly, but its differences are about as far off as the measured ones are large. Against 19 etch rates of Si, Ge and their compounds, each taken as one site's barrier, it's 27 kJ/mol (30%) off, and orders only 16 of 21 clear pairs rightly, so it doesn't predict selectivities. Its 22 activation energies are 30 kJ/mol (51%) too low on average. No molecule tested an oxidation, fluoride's attack on Si, or any bond of Si or Ge but Si–O, and nothing tested HfO₂, ZrO₂, a low-k film or any III–V compound but AlN. Water's own path also runs in such a bath, so a barrier above water's doesn't mean that this etchant slows the step. In our own tests, three new searches in place of the one, with an earlier and less thorough way of following them up, moved 102 barriers by 4 kJ/mol (6%) on average, 13 of them by over 10, and by at most 26. Converging and vibrating the structures again in a triple-zeta basis on every atom moved 21 smaller cases' barriers by 1.2 kJ/mol (1.4%) on average, and by at most 4. The forces leave out the grid's response. Adding it, on a finer grid, moved 34 structures' free energies by 0.3 kJ/mol on average (0.4% of a typical barrier), and by at most 3.", "separate_reactants": {"about": "The zero of every level is the cluster alone at 1 mol/L, and the etchant together with its waters at 1 mol/L, each in the continuum.", "cluster": {"centre": "Si2", "centre's_charge": 1.91, "centre's_neighbours": [{"atoms": "Si2–C5", "group": "CH₂(Si), which leaves", "length_ang": 1.829, "bond_order": 0.81, "charge": -1.15}, {"atoms": "Si2–O1", "group": "OH", "length_ang": 1.635, "bond_order": 0.77, "charge": -0.91, "hydrogen_bonds_accepted": 0, "angle_from_the_leaving_atom": 110}, {"atoms": "Si2–O3", "group": "OH", "length_ang": 1.635, "bond_order": 0.77, "charge": -0.91, "hydrogen_bonds_accepted": 0, "angle_from_the_leaving_atom": 109}, {"atoms": "Si2–F4", "group": "F", "length_ang": 1.624, "bond_order": 0.62, "charge": -0.59, "hydrogen_bonds_accepted": 0, "angle_from_the_leaving_atom": 110}], "highest_filled_eV": -11.272, "lowest_empty_eV": 0.721}, "etchant_with_its_waters": {"molecules": "C₂H₈N₂ + 4 H₂O", "highest_filled_eV": -9.673}}, "mechanism": "associative: the centre takes a new group, and the bond breaks afterwards", "lowest_path_found": [{"point": "the reactants' complex", "molecules": "Si₂CH₆O₂F⁻ + C₂H₉N₂⁺ + 4 H₂O", "free_energy_at_25_C_kJ_per_mol": {"ωB97M-V": 1.5, "PBE0-D3(BJ)": -6.7, "r²SCAN-D4": -9.7, "LC-ωPBE-D3(BJ)": -2.5, "ωB97M-V in C-PCM": 2.9}, "energy_without_thermal_terms_by_ωB97M-V_kJ_per_mol": -64.4, "centre": "Si2", "centre's_charge": 1.82, "centre's_neighbours": [{"atoms": "Si2–C5", "group": "CH₂(Si), which leaves", "length_ang": 1.856, "bond_order": 0.76, "charge": -1.14}, {"atoms": "Si2–O1", "group": "O", "length_ang": 1.595, "bond_order": 0.94, "charge": -1.04, "hydrogen_bonds_accepted": 3, "angle_from_the_leaving_atom": 115}, {"atoms": "Si2–O3", "group": "OH", "length_ang": 1.647, "bond_order": 0.75, "charge": -0.93, "hydrogen_bonds_accepted": 1, "angle_from_the_leaving_atom": 108}, {"atoms": "Si2–F4", "group": "F", "length_ang": 1.646, "bond_order": 0.58, "charge": -0.61, "hydrogen_bonds_accepted": 0, "angle_from_the_leaving_atom": 106}]}, {"point": "saddle 1", "what": "Between the two ends of its descents, Si2–O7 forms, H15 moves from N11 to O1 and H22 moves from O7 to N8.", "unstable_mode_per_cm": "32i", "that_mode_mostly_changes": ["N8–H22", "Si2–O7"], "free_energy_at_25_C_kJ_per_mol": {"ωB97M-V": 35.5, "PBE0-D3(BJ)": 36.6, "r²SCAN-D4": 30.7, "LC-ωPBE-D3(BJ)": 34.2, "ωB97M-V in C-PCM": 39.8}, "energy_without_thermal_terms_by_ωB97M-V_kJ_per_mol": -21.7, "centre": "Si2", "centre's_charge": 1.81, "centre's_neighbours": [{"atoms": "Si2–C5", "group": "CH₂(Si), which leaves", "length_ang": 1.871, "bond_order": 0.75, "charge": -1.12}, {"atoms": "Si2–O1", "group": "OH", "length_ang": 1.66, "bond_order": 0.73, "charge": -0.92, "hydrogen_bonds_accepted": 1, "angle_from_the_leaving_atom": 120}, {"atoms": "Si2–O3", "group": "OH", "length_ang": 1.673, "bond_order": 0.73, "charge": -0.91, "hydrogen_bonds_accepted": 0, "angle_from_the_leaving_atom": 121}, {"atoms": "Si2–F4", "group": "F", "length_ang": 1.698, "bond_order": 0.5, "charge": -0.65, "hydrogen_bonds_accepted": 0, "angle_from_the_leaving_atom": 95}, {"atoms": "Si2–O7", "group": "OH₂", "length_ang": 2.042, "bond_order": 0.32, "charge": -0.74, "hydrogen_bonds_accepted": 1, "angle_from_the_leaving_atom": 89}], "other_changing_bonds": [{"atoms": "O7–H22", "length_ang": 1.083, "bond_order": 0.57}, {"atoms": "N8–H22", "length_ang": 1.486, "bond_order": 0.28}], "other_imaginary_modes_counted_as_real_per_cm": ["56i"]}, {"point": "intermediate 1", "what": "an adduct", "molecules": "Si₂CH₈O₃F⁻ + C₂H₉N₂⁺ + 3 H₂O", "free_energy_at_25_C_kJ_per_mol": {"ωB97M-V": 27.2, "PBE0-D3(BJ)": 29.9, "r²SCAN-D4": 25.3, "LC-ωPBE-D3(BJ)": 27.2, "ωB97M-V in C-PCM": 29.7}, "energy_without_thermal_terms_by_ωB97M-V_kJ_per_mol": -51.6, "centre": "Si2", "centre's_charge": 1.81, "centre's_neighbours": [{"atoms": "Si2–C5", "group": "CH₂(Si), which leaves", "length_ang": 1.889, "bond_order": 0.71, "charge": -1.12}, {"atoms": "Si2–O1", "group": "OH", "length_ang": 1.778, "bond_order": 0.53, "charge": -0.91, "hydrogen_bonds_accepted": 1, "angle_from_the_leaving_atom": 96}, {"atoms": "Si2–O3", "group": "OH", "length_ang": 1.697, "bond_order": 0.7, "charge": -0.92, "hydrogen_bonds_accepted": 0, "angle_from_the_leaving_atom": 119}, {"atoms": "Si2–F4", "group": "F", "length_ang": 1.786, "bond_order": 0.44, "charge": -0.68, "hydrogen_bonds_accepted": 0, "angle_from_the_leaving_atom": 90}, {"atoms": "Si2–O13", "group": "OH", "length_ang": 1.69, "bond_order": 0.67, "charge": -0.88, "hydrogen_bonds_accepted": 2, "angle_from_the_leaving_atom": 119}]}, {"point": "saddle 2", "what": "Between the two ends of its descents, Si2–C5 breaks, H16 moves from O3 to C5 and H24 moves from O1 to N8.", "unstable_mode_per_cm": "224i", "that_mode_mostly_changes": ["Si2–C5", "C5–H16"], "free_energy_at_25_C_kJ_per_mol": {"ωB97M-V": 119.1, "PBE0-D3(BJ)": 112.6, "r²SCAN-D4": 106.2, "LC-ωPBE-D3(BJ)": 122.7, "ωB97M-V in C-PCM": 124.8}, "energy_without_thermal_terms_by_ωB97M-V_kJ_per_mol": 54.8, "centre": "Si2", "centre's_charge": 1.89, "centre's_neighbours": [{"atoms": "Si2–C5", "group": "CH₂(Si), which leaves", "length_ang": 2.797, "bond_order": 0.17, "charge": -1.24}, {"atoms": "Si2–O1", "group": "O", "length_ang": 1.597, "bond_order": 0.88, "charge": -1.03, "hydrogen_bonds_accepted": 3, "angle_from_the_leaving_atom": 90}, {"atoms": "Si2–O3", "group": "OH", "length_ang": 1.671, "bond_order": 0.68, "charge": -0.9, "hydrogen_bonds_accepted": 1, "angle_from_the_leaving_atom": 74}, {"atoms": "Si2–F4", "group": "F", "length_ang": 1.659, "bond_order": 0.55, "charge": -0.63, "hydrogen_bonds_accepted": 0, "angle_from_the_leaving_atom": 166}, {"atoms": "Si2–O14", "group": "OH", "length_ang": 1.658, "bond_order": 0.72, "charge": -0.92, "hydrogen_bonds_accepted": 0, "angle_from_the_leaving_atom": 80}], "other_changing_bonds": [{"atoms": "O1–H24", "length_ang": 1.54, "bond_order": 0.17}, {"atoms": "C5–H16", "length_ang": 2.027, "bond_order": 0.07}, {"atoms": "N8–H24", "length_ang": 1.088, "bond_order": 0.68}]}, {"point": "the products' complex", "molecules": "SiH₂O₃F⁻ + C₂H₉N₂⁺ + SiCH₆ + 3 H₂O", "free_energy_at_25_C_kJ_per_mol": {"ωB97M-V": -82.5, "PBE0-D3(BJ)": -82.8, "r²SCAN-D4": -92.7, "LC-ωPBE-D3(BJ)": -82.7, "ωB97M-V in C-PCM": -76.6}, "energy_without_thermal_terms_by_ωB97M-V_kJ_per_mol": -145.7, "centre": "Si2", "centre's_charge": 1.92, "centre's_neighbours": [{"atoms": "Si2–C5", "group": "CH₃(Si), which leaves", "length_ang": 4.141, "bond_order": 0, "charge": -0.88}, {"atoms": "Si2–O1", "group": "O", "length_ang": 1.586, "bond_order": 0.93, "charge": -1.06, "hydrogen_bonds_accepted": 3}, {"atoms": "Si2–O3", "group": "OH", "length_ang": 1.65, "bond_order": 0.72, "charge": -0.92, "hydrogen_bonds_accepted": 0}, {"atoms": "Si2–F4", "group": "F", "length_ang": 1.632, "bond_order": 0.58, "charge": -0.61, "hydrogen_bonds_accepted": 0}, {"atoms": "Si2–O14", "group": "OH", "length_ang": 1.632, "bond_order": 0.77, "charge": -0.97, "hydrogen_bonds_accepted": 0}]}], "barrier": {"at_25_C_kJ_per_mol": {"ωB97M-V": 119.1, "PBE0-D3(BJ)": 119.3, "r²SCAN-D4": 116.0, "LC-ωPBE-D3(BJ)": 125.1, "ωB97M-V in C-PCM": 124.8}, "range_over_the_methods_kJ_per_mol": 9.1, "that_range_as_percent_of_ωB97M-V's_barrier": 8, "by_ωB97M-V_it_runs": "from the separate reactants to saddle 2", "its_parts_by_ωB97M-V_kJ_per_mol": {"energy_in_a_vacuum": 144.4, "the_continuum": -89.6, "zero_point_energy": 9.4, "thermal_enthalpy": -1.2, "minus_T_times_entropy": 56.1}, "the_same_rise_by_the_structures'_B3LYP-D4_kJ_per_mol": 116.6, "the_same_rise_in_repeats_kJ_per_mol": {"ωB97M-V/def2-QZVPPD": 120.9, "ωB97M-V by Psi4": 119.6}}, "rates": [{"celsius": 25, "barrier_by_ωB97M-V_kJ_per_mol": 119.1, "log10_of_the_rate_per_second_with_1_mol_per_L_of_etchant": {"ωB97M-V": -8.1, "PBE0-D3(BJ)": -8.1, "r²SCAN-D4": -7.5, "LC-ωPBE-D3(BJ)": -9.1, "ωB97M-V in C-PCM": -9.1}, "log10_of_the_dilute_rate_constant_from_the_separate_reactants_by_ωB97M-V_L_per_mol_s": -8.1}, {"celsius": 80, "barrier_by_ωB97M-V_kJ_per_mol": 130.0, "log10_of_the_rate_per_second_with_1_mol_per_L_of_etchant": {"ωB97M-V": -6.4, "PBE0-D3(BJ)": -5.4, "r²SCAN-D4": -4.5, "LC-ωPBE-D3(BJ)": -6.9, "ωB97M-V in C-PCM": -7.2}}], "another_path": {"mechanism": "associative: the centre takes a new group, and the bond breaks afterwards", "points": ["the reactants' complex", {"point": "saddle 3", "what": "Between the two ends of its descents, Si2–O14 forms and H30 moves from O14 to N11.", "unstable_mode_per_cm": "798i", "that_mode_mostly_changes": ["N11–H30", "O14–H30"], "free_energy_at_25_C_kJ_per_mol": {"ωB97M-V": 53.7, "PBE0-D3(BJ)": 46.8, "r²SCAN-D4": 38.2, "LC-ωPBE-D3(BJ)": 46.5, "ωB97M-V in C-PCM": 59.5}, "energy_without_thermal_terms_by_ωB97M-V_kJ_per_mol": -10.6, "note": "By ωB97M-V, with the thermal terms, it lies under a neighbouring minimum, and so is no barrier from that side.", "centre": "Si2", "centre's_charge": 1.78, "centre's_neighbours": [{"atoms": "Si2–C5", "group": "CH₂(Si), which leaves", "length_ang": 1.888, "bond_order": 0.72, "charge": -1.11}, {"atoms": "Si2–O1", "group": "O", "length_ang": 1.627, "bond_order": 0.82, "charge": -1.01, "hydrogen_bonds_accepted": 3, "angle_from_the_leaving_atom": 120}, {"atoms": "Si2–O3", "group": "OH", "length_ang": 1.698, "bond_order": 0.69, "charge": -0.93, "hydrogen_bonds_accepted": 0, "angle_from_the_leaving_atom": 119}, {"atoms": "Si2–F4", "group": "F", "length_ang": 1.764, "bond_order": 0.46, "charge": -0.68, "hydrogen_bonds_accepted": 0, "angle_from_the_leaving_atom": 92}, {"atoms": "Si2–O14", "group": "OH₂", "length_ang": 1.933, "bond_order": 0.38, "charge": -0.8, "hydrogen_bonds_accepted": 0, "angle_from_the_leaving_atom": 89}], "other_changing_bonds": [{"atoms": "N11–H30", "length_ang": 1.3, "bond_order": 0.42}, {"atoms": "O14–H30", "length_ang": 1.203, "bond_order": 0.43}]}, {"point": "intermediate 2", "what": "an adduct", "molecules": "Si₂CH₇O₃F²⁻ + C₂H₁₀N₂²⁺ + 3 H₂O", "free_energy_at_25_C_kJ_per_mol": {"ωB97M-V": 54.4, "PBE0-D3(BJ)": 49.0, "r²SCAN-D4": 40.4, "LC-ωPBE-D3(BJ)": 48.4, "ωB97M-V in C-PCM": 59.8}, "energy_without_thermal_terms_by_ωB97M-V_kJ_per_mol": -22.1, "centre": "Si2", "centre's_charge": 1.78, "centre's_neighbours": [{"atoms": "Si2–C5", "group": "CH₂(Si), which leaves", "length_ang": 1.901, "bond_order": 0.7, "charge": -1.11}, {"atoms": "Si2–O1", "group": "O", "length_ang": 1.642, "bond_order": 0.8, "charge": -1.01, "hydrogen_bonds_accepted": 3, "angle_from_the_leaving_atom": 124}, {"atoms": "Si2–O3", "group": "OH", "length_ang": 1.825, "bond_order": 0.48, "charge": -0.91, "hydrogen_bonds_accepted": 1, "angle_from_the_leaving_atom": 93}, {"atoms": "Si2–F4", "group": "F", "length_ang": 1.81, "bond_order": 0.42, "charge": -0.69, "hydrogen_bonds_accepted": 0, "angle_from_the_leaving_atom": 89}, {"atoms": "Si2–O14", "group": "OH", "length_ang": 1.707, "bond_order": 0.68, "charge": -0.93, "hydrogen_bonds_accepted": 0, "angle_from_the_leaving_atom": 117}]}, {"point": "saddle 4", "what": "Between the two ends of its descents, Si2–C5 breaks and H16 moves from O3 to C5.", "unstable_mode_per_cm": "229i", "that_mode_mostly_changes": ["Si2–C5", "C5–H16"], "free_energy_at_25_C_kJ_per_mol": {"ωB97M-V": 119.3, "PBE0-D3(BJ)": 112.3, "r²SCAN-D4": 105.7, "LC-ωPBE-D3(BJ)": 124.6, "ωB97M-V in C-PCM": 122.8}, "energy_without_thermal_terms_by_ωB97M-V_kJ_per_mol": 48.0, "centre": "Si2", "centre's_charge": 1.89, "centre's_neighbours": [{"atoms": "Si2–C5", "group": "CH₂(Si), which leaves", "length_ang": 2.825, "bond_order": 0.16, "charge": -1.24}, {"atoms": "Si2–O1", "group": "O", "length_ang": 1.595, "bond_order": 0.89, "charge": -1.04, "hydrogen_bonds_accepted": 3, "angle_from_the_leaving_atom": 90}, {"atoms": "Si2–O3", "group": "OH", "length_ang": 1.672, "bond_order": 0.68, "charge": -0.91, "hydrogen_bonds_accepted": 1, "angle_from_the_leaving_atom": 73}, {"atoms": "Si2–F4", "group": "F", "length_ang": 1.66, "bond_order": 0.55, "charge": -0.63, "hydrogen_bonds_accepted": 0, "angle_from_the_leaving_atom": 165}, {"atoms": "Si2–O14", "group": "OH", "length_ang": 1.657, "bond_order": 0.73, "charge": -0.91, "hydrogen_bonds_accepted": 0, "angle_from_the_leaving_atom": 82}], "other_changing_bonds": [{"atoms": "C5–H16", "length_ang": 2.007, "bond_order": 0.07}]}, "the products' complex"], "barrier_at_25_C_kJ_per_mol": {"ωB97M-V": 119.3, "PBE0-D3(BJ)": 119.0, "r²SCAN-D4": 115.4, "LC-ωPBE-D3(BJ)": 127.0, "ωB97M-V in C-PCM": 122.8}}, "net_reaction": {"about": "That bond's reaction with the neutral reagent, between separate molecules in the continuum with no explicit water, each at 1 mol/L but for water, which is pure. Against eight measured equilibria, ωB97M-V's net reactions are 28 kJ/mol (109%) too favourable for the four in which HF replaces a borate's OH, and 6 (47%) off on average for the rest.", "smiles": "O + O[Si](O)(F)C[SiH3] >> C[SiH3] + O[Si](O)(O)F", "free_energy_at_25_C_kJ_per_mol": {"ωB97M-V": -90.7, "PBE0-D3(BJ)": -85.3, "r²SCAN-D4": -95.6, "LC-ωPBE-D3(BJ)": -84.2, "CCSD(T)": -92.0, "ωB97M-V in C-PCM": -96.8}, "energy_without_thermal_terms_by_ωB97M-V_kJ_per_mol": -76.7}, "other_saddles_or_held_points": {"about": "These are the structures' own B3LYP-D4 energies, with no thermal terms, above the reactants' complex. None is on the paths above.", "list": [{"between": ["the reactants' complex", "an adduct"], "is_a_saddle": true, "energy_kJ_per_mol": 110.8, "changing_bonds_ang": ["Si–N 2.04", "Si–N 3.03", "N–H 2.01"]}]}, "starts_in_the_search": 8357, "series": ["Si–CH₂SiH₃, with OH or F on the centre, in which what changes is the number of F groups on the centre", "Si(OH)₂F–CH₂SiH₃ with each etchant"], "structures_ang": {"the separate cluster": ["O 1.239 -0.969 -1.337", "Si 0.697 -0.942 0.206", "O -0.572 -1.939 0.470", "F 1.916 -1.478 1.137", "C 0.239 0.766 0.675", "Si -1.131 1.597 -0.307", "H 1.563 -1.793 -1.733", "H -0.510 -2.887 0.274", "H -0.060 0.757 1.738", "H 1.142 1.397 0.601", "H -0.752 1.716 -1.737", "H -1.381 2.959 0.229", "H -2.391 0.817 -0.216"], "the reactants' complex": ["O 0.587 0.162 1.226", "Si -0.244 -1.178 0.986", "O -0.462 -1.535 -0.607", "F 0.617 -2.438 1.602", "C -1.905 -1.239 1.810", "Si -3.020 -2.686 1.407", "O 3.114 0.217 2.048", "N 1.033 1.498 -1.079", "C 2.288 1.168 -1.809", "C 2.662 -0.303 -1.729", "N 1.616 -1.191 -2.259", "O -0.746 2.343 1.874", "O -2.732 2.166 0.012", "O -1.586 0.648 -2.002", "H 0.958 1.012 -0.132", "H 0.329 -1.408 -1.248", "H -2.447 -0.314 1.546", "H -1.750 -1.210 2.904", "H -4.243 -2.670 2.255", "H -3.456 -2.647 -0.013", "H -2.331 -3.984 1.640", "H 3.083 0.398 2.998", "H 2.155 0.177 1.764", "H 0.964 2.509 -0.921", "H 0.173 1.222 -1.599", "H 2.159 1.487 -2.854", "H 3.097 1.764 -1.367", "H 3.616 -0.414 -2.273", "H 2.854 -0.583 -0.681", "H 1.360 -0.915 -3.212", "H 1.984 -2.142 -2.334", "H -1.081 2.254 2.778", "H -0.236 1.496 1.694", "H -2.950 3.067 -0.272", "H -2.034 2.276 0.710", "H -1.387 -0.200 -1.550", "H -2.039 1.192 -1.313"], "saddle 1": ["O 0.760 0.870 -1.294", "Si 0.246 1.906 -0.103", "O 1.296 2.247 1.155", "F 0.791 3.269 -0.956", "C -1.544 2.448 -0.055", "Si -2.478 2.134 -1.642", "O -0.270 0.274 1.011", "N 1.651 -1.432 1.052", "C 1.305 -2.734 0.452", "C 1.164 -2.667 -1.062", "N 0.117 -1.729 -1.496", "O -0.861 0.744 3.696", "O -2.527 -1.148 0.404", "O 3.463 0.262 -1.052", "H 0.477 -0.109 -1.291", "H 1.244 1.657 1.919", "H -1.567 3.538 0.115", "H -2.100 1.974 0.769", "H -3.872 2.649 -1.557", "H -1.824 2.796 -2.801", "H -2.566 0.680 -1.947", "H 0.526 -0.462 1.029", "H -1.095 -0.203 0.745", "H 1.917 -1.559 2.031", "H 2.463 -1.022 0.578", "H 0.356 -3.074 0.900", "H 2.067 -3.497 0.688", "H 2.120 -2.343 -1.507", "H 0.974 -3.694 -1.422", "H -0.777 -1.975 -1.065", "H -0.023 -1.815 -2.505", "H -0.665 0.601 2.742", "H -1.061 1.689 3.764", "H -2.928 -0.873 -0.436", "H -3.222 -1.004 1.065", "H 2.523 0.540 -1.167", "H 3.920 1.063 -0.758"], "intermediate 1": ["O -1.599 2.051 -0.214", "Si -0.581 1.865 1.231", "O -0.443 3.552 1.342", "F 0.599 1.739 2.566", "C -1.882 0.988 2.283", "Si -1.748 -0.870 2.264", "O -0.398 -0.350 -3.476", "N 0.494 -1.503 -1.054", "C 1.912 -1.938 -0.907", "C 2.367 -1.962 0.547", "N 2.557 -0.609 1.092", "O -2.489 0.180 -1.870", "O 0.464 0.935 0.282", "O 1.242 1.675 -2.280", "H -2.316 2.686 -0.085", "H 0.101 3.820 2.097", "H -1.787 1.303 3.335", "H -2.899 1.249 1.945", "H -1.933 -1.424 0.895", "H -0.419 -1.331 2.747", "H -2.776 -1.511 3.133", "H -1.253 -0.136 -3.014", "H -0.633 -0.630 -4.373", "H -0.153 -2.195 -0.659", "H 0.237 -1.351 -2.050", "H 2.527 -1.248 -1.500", "H 1.995 -2.941 -1.347", "H 3.290 -2.566 0.592", "H 1.612 -2.482 1.158", "H 3.407 -0.193 0.703", "H 2.699 -0.657 2.102", "H -3.300 0.547 -2.251", "H -2.159 0.880 -1.229", "H 0.320 -0.588 -0.573", "H 1.248 0.504 0.738", "H 0.735 1.033 -2.815", "H 0.963 1.479 -1.356"], "saddle 2": ["O 0.450 -0.887 0.402", "Si 1.290 -1.002 -0.951", "O 1.011 0.158 -2.121", "F 2.801 -0.476 -0.514", "C -1.009 -1.806 -2.328", "Si -1.938 -2.861 -1.182", "O 2.405 3.029 0.784", "N -1.696 0.604 0.416", "C -1.234 1.884 1.020", "C -0.507 1.667 2.337", "N 0.859 1.109 2.143", "O 0.155 -2.913 2.089", "O 1.233 2.821 -1.659", "O 1.767 -2.498 -1.484", "H -2.422 0.159 0.990", "H 0.161 -0.161 -2.511", "H -0.687 -2.368 -3.227", "H -1.650 -0.970 -2.675", "H -2.508 -2.092 -0.032", "H -1.083 -3.930 -0.566", "H -3.132 -3.649 -1.676", "H 3.339 2.787 0.702", "H 2.038 2.971 -0.136", "H -0.870 -0.097 0.319", "H -2.102 0.761 -0.514", "H -0.586 2.382 0.287", "H -2.111 2.521 1.194", "H -0.412 2.631 2.853", "H -1.071 0.983 2.988", "H 1.485 1.808 1.675", "H 1.283 0.860 3.043", "H -0.282 -3.615 1.585", "H 0.267 -2.170 1.430", "H 1.743 3.192 -2.395", "H 1.153 1.854 -1.860", "H 1.028 -2.925 -1.947", "H 0.831 0.241 1.523"], "the products' complex": ["O 1.920 -0.101 -0.084", "Si 1.859 1.458 0.200", "O 1.825 2.428 -1.134", "F 3.255 1.964 0.878", "C -1.593 1.138 -2.063", "Si -2.376 2.560 -1.135", "O 1.850 -1.022 -2.569", "N -0.231 -1.728 0.327", "C -1.361 -1.112 1.073", "C -1.084 -0.990 2.564", "N 0.083 -0.147 2.863", "O 2.842 -1.646 1.926", "O -0.571 -2.271 -2.454", "O 0.660 1.901 1.215", "H 0.081 -2.599 0.770", "H 1.149 2.253 -1.804", "H -2.329 0.335 -2.232", "H -1.213 1.471 -3.042", "H -2.856 2.125 0.203", "H -3.543 3.100 -1.884", "H -1.409 3.671 -0.938", "H 1.913 -0.635 -1.645", "H 1.899 -0.261 -3.166", "H 0.605 -1.078 0.238", "H -0.502 -1.963 -0.654", "H -1.544 -0.128 0.624", "H -2.250 -1.737 0.915", "H -1.975 -0.532 3.018", "H -0.983 -2.002 2.999", "H 0.370 1.167 1.864", "H 0.049 0.153 3.839", "H 2.582 -1.054 1.170", "H 3.649 -1.252 2.287", "H 0.285 -1.793 -2.607", "H -1.250 -1.698 -2.840", "H -0.754 0.711 -1.493", "H 0.950 -0.685 2.767"], "saddle 3": ["O 0.720 0.710 -0.410", "Si -0.315 1.846 -0.946", "O -0.647 3.222 -0.008", "F 0.924 2.752 -1.815", "C -1.300 1.551 -2.530", "Si -0.926 -0.103 -3.304", "O 2.891 0.034 -1.720", "N 0.363 -1.782 0.243", "C -0.950 -2.125 0.843", "C -1.143 -1.515 2.224", "N -1.030 -0.037 2.231", "O 1.928 0.959 1.866", "O 2.544 -1.676 2.169", "O -1.731 1.003 0.066", "H 1.146 -1.965 0.902", "H -0.095 3.971 -0.276", "H -1.069 2.325 -3.280", "H -2.385 1.584 -2.338", "H -1.223 -1.231 -2.380", "H 0.505 -0.215 -3.697", "H -1.730 -0.334 -4.538", "H 2.047 0.335 -1.256", "H 2.615 -0.136 -2.632", "H 0.438 -0.723 -0.049", "H 0.528 -2.339 -0.602", "H -1.729 -1.783 0.148", "H -1.023 -3.218 0.931", "H -2.152 -1.785 2.564", "H -0.424 -1.949 2.937", "H -1.432 0.528 1.130", "H -1.549 0.351 3.022", "H 1.497 0.949 0.946", "H 2.629 1.625 1.832", "H 2.396 -0.696 2.136", "H 2.255 -1.944 3.054", "H -2.518 1.554 0.181", "H -0.056 0.260 2.355"], "intermediate 2": ["O 0.618 0.355 0.578", "Si 1.262 1.338 -0.570", "O 0.310 0.466 -1.859", "F 2.298 2.162 0.664", "C 0.520 3.023 -1.045", "Si -1.162 3.395 -0.346", "O 1.890 -0.292 2.720", "N 0.374 -2.145 -0.078", "C -1.029 -2.617 -0.007", "C -1.908 -2.056 -1.110", "N -2.009 -0.572 -1.075", "O 1.954 -2.955 2.194", "O -1.753 0.319 1.639", "O 2.700 0.881 -1.366", "H 0.955 -2.616 0.644", "H 0.373 0.857 -2.741", "H 0.417 3.082 -2.142", "H 1.189 3.842 -0.735", "H -1.644 4.749 -0.746", "H -1.170 3.365 1.143", "H -2.189 2.424 -0.813", "H 1.430 0.040 1.866", "H 2.749 0.155 2.741", "H 0.470 -1.062 0.139", "H 0.791 -2.339 -0.995", "H -1.042 -3.713 -0.085", "H -1.417 -2.341 0.983", "H -2.916 -2.476 -0.996", "H -1.527 -2.340 -2.101", "H -2.775 -0.250 -1.676", "H -2.183 -0.218 -0.111", "H 2.020 -1.992 2.433", "H 2.862 -3.229 1.994", "H -0.813 0.417 1.273", "H -2.016 1.208 1.918", "H 3.473 1.240 -0.907", "H -1.103 -0.106 -1.427"], "saddle 4": ["O 0.920 -0.619 0.333", "Si 1.787 -0.914 -0.973", "O 1.868 0.297 -2.122", "F 3.355 -0.762 -0.450", "C -0.585 -1.044 -2.500", "Si -1.581 -2.369 -1.770", "O -2.223 -0.759 2.670", "N -1.391 0.711 0.372", "C -1.032 2.129 0.637", "C -0.061 2.278 1.796", "N 1.299 1.776 1.461", "O -0.012 -2.277 2.133", "O 2.237 2.806 -1.026", "O 1.938 -2.477 -1.503", "H -1.858 0.268 1.195", "H 0.989 0.200 -2.563", "H -0.332 -1.277 -3.553", "H -1.132 -0.081 -2.490", "H -2.025 -2.052 -0.377", "H -0.786 -3.642 -1.658", "H -2.857 -2.843 -2.431", "H -1.468 -1.386 2.521", "H -3.022 -1.296 2.560", "H -0.522 0.117 0.181", "H -2.024 0.642 -0.430", "H -0.611 2.550 -0.287", "H -1.953 2.676 0.877", "H 0.021 3.342 2.054", "H -0.416 1.734 2.682", "H 1.717 2.304 0.662", "H 1.930 1.853 2.266", "H -0.247 -3.108 1.695", "H 0.380 -1.698 1.407", "H 3.172 3.040 -1.117", "H 2.144 1.935 -1.485", "H 1.120 -2.813 -1.899", "H 1.264 0.757 1.136"]}, "run_times": ["search by a learned potential (OrbMol-v2) plus a model of solvation (37 atoms): 1,405 s on 32 vCPUs (Intel Xeon).", "convergence of saddles, with the descents to their ends, by B3LYP-D4 in C-PCM water, in PySCF, 7 runs (37 atoms): 132 to 1,817 s each on 16 vCPUs (AMD EPYC, Intel Xeon).", "relaxation of the lowest candidates by B3LYP-D4 in C-PCM water, in PySCF, 4 runs (37 atoms): 369 to 1,123 s each on 16 vCPUs (AMD EPYC, Intel Xeon).", "vibrations by B3LYP-D4 in C-PCM water, in PySCF, 8 runs (37 atoms): 1,221 to 2,084 s each on 32 vCPUs (AMD EPYC, Intel Xeon).", "search by a learned potential (OrbMol-v2) plus a model of solvation, 2 runs (13 to 24 atoms): 39 to 1,442 s each on 16 vCPUs (AMD EPYC).", "relaxation of the lowest candidates by B3LYP-D4 in C-PCM water, in PySCF, 4 runs (3 to 13 atoms): 17 to 165 s each on 4 vCPUs (AMD EPYC, Intel Xeon).", "vibrations by B3LYP-D4 in C-PCM water, in PySCF, 4 runs (3 to 13 atoms): 7 to 311 s each on 4 vCPUs (AMD EPYC, Intel Xeon).", "relaxation of the lowest candidates by B3LYP-D4 in C-PCM water, in PySCF (24 atoms): 288 s on 8 vCPUs (Intel Xeon).", "vibrations by B3LYP-D4 in C-PCM water, in PySCF (24 atoms): 399 s on 16 vCPUs (AMD EPYC).", "search by a learned potential (OrbMol-v2) plus a model of solvation, 3 runs (3 to 8 atoms): 10 to 142 s each on 4 vCPUs (AMD EPYC, Intel Xeon).", "def2-TZVPD single points in PySCF, in four functionals in SMD water, and in ωB97M-V also in C-PCM and a vacuum, 8 runs (37 atoms): 1,059 to 1,741 s each on 8 vCPUs (AMD EPYC, Intel Xeon).", "ωB97M-V/def2-QZVPPD single point in SMD water, in PySCF, 8 runs (37 atoms): 362 to 619 s each on 32 vCPUs (AMD EPYC, Intel Xeon).", "def2-TZVPD single points in PySCF, in four functionals in SMD water, and in ωB97M-V also in C-PCM and a vacuum, 5 runs (3 to 24 atoms): 18 to 461 s each on 4 vCPUs (AMD EPYC).", "ωB97M-V/def2-QZVPPD single point in SMD water, in PySCF (13 atoms): 115 s on 4 vCPUs (Intel Xeon).", "ωB97M-V/def2-QZVPPD single point in SMD water, in PySCF (24 atoms): 257 s on 8 vCPUs (Intel Xeon)."]}